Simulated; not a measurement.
{"material": "amorphous As₂₇Ge₂₅Te₄₈", "family": "selector and phase-change alloys", "design": {"base": "Te", "second": "Ge", "second_percent": 25, "third": "As", "third_percent": 27, "fourth": null, "fourth_percent": 0}, "nominal_atomic_percent": {"As": 27.0, "Ge": 25.0, "Te": 48.0}, "method": "One cell of this glass, which learned potentials quenched from the melt and DFT then relaxed. One cell's values scatter about the glass's. The melts were cooled under a load, which was chosen to bring six trial glasses near their measured densities. So fast a quench leaves more disorder than a real glass has, and the composition may really crystallise or unmix. VASP then calculated the cells in r²SCAN+rVV10 at one k-point, without spin. A cell counts as relaxed if no force is over 0.15 eV/Å. A learned potential proposes how the ions follow a strain or a field, and directions in which it slides are pinned. That can leave one cell's modulus a fifth too high. The moduli are Voigt's averages, an upper bound. Neighbours are counted within 0.4 Å of the sum of their covalent radii but not across four-membered rings, and their means are over the atoms. The mean bond length averages each kind of bond's median. The formation energy is from the elements' crystals and molecules, whose runs had their own cutoff and k-meshes, with no correction. The electrons' responses are plain r²SCAN's. The spectrum is of independent electrons on a finer mesh, with the empty bands raised by HSE06's shift. Tauc's line is fitted where α is 100,000 to 400,000 per cm. The index is at 1550 nm, from that spectrum alone. The index leaves out the defects' absorption, below the Tauc gap or under 0.25 eV in r²SCAN. A nearly gapless cell's index can be a fifth from the others'.", "check_against_measurements": {"summary": "Against measurements on chalcogenide films and glasses, this method's mean error, and its root-mean-square error in a change, were: density 3% low and 4% (32 cases, and 1 with no value); Young's modulus 14% low and 20% (32 cases); index 7% high and 11% (18 cases); dielectric constant κ 4% high and 24% (8 cases, and 2 with no value); Tauc gap 22% low and 29% (27 cases). Over amorphous materials of all sorts, they were 1% high and 2% for 50 bond lengths, and 1% high and 13% for 53 coordination numbers. Between like materials the Tauc gap did no better than predicting no change. There were too few cases to judge dielectric constant κ. No formation energy or thermal conductivity was compared.", "properties": {"density": {"bar": "met", "least_change_taken_as_resolved": "10%"}, "Young's modulus": {"bar": "missed, with an error in a change of 20%, against a bar of 13% and 44% for predicting no change", "least_change_taken_as_resolved": "22%"}, "refractive index": {"bar": "missed, with an error in a change of 11%, against a bar of 3.5% and 22% for predicting no change", "least_change_taken_as_resolved": "13%"}, "mean bond length": {"bar": "missed, with an error in a change of 2.7% among films, against a bar of 2% and 22% for predicting no change", "least_change_taken_as_resolved": "4%"}, "mean coordination number": {"bar": "missed, with an error in a change of 13% (15% among films), against a bar of 10% and 69% for predicting no change", "least_change_taken_as_resolved": "17%"}}, "failed": {"Tauc gap, between like materials": "an error in a change of 29%, against a bar of 9% and 24% for predicting no change"}}, "atoms_in_the_cell": {"As": 28, "Ge": 26, "Te": 50}, "density_g_per_cm3": 5.162, "youngs_modulus_gpa": 22.039, "mean_coordination": 2.827, "mean_bond_length_angstrom": 2.607, "formation_energy_ev_per_atom": 0.068, "bulk_modulus_gpa": 17.825, "shear_modulus_gpa": 8.516, "failures": [], "structure_from_the_learned_potential": {"cubic_cell_side_angstrom": 14.866, "positions_angstrom": {"As": [[12.457, 2.887, 9.612], [7.945, 9.783, 0.171], [11.51, 9.139, 0.428], [13.413, 2.714, 4.681], [9.642, 3.339, 4.666], [5.309, 3.804, 7.718], [9.498, 5.106, 12.412], [8.313, 5.401, 4.262], [9.581, 2.782, 11.576], [13.337, 3.222, 11.892], [6.241, 6.078, 7.439], [14.384, 3.837, 8.368], [5.078, 11.309, 2.984], [12.918, 7.101, 11.923], [3.301, 11.036, 10.456], [13.995, 6.36, 5.138], [6.337, 4.578, 11.583], [14.072, 14.53, 7.632], [8.603, 5.97, 6.672], [0.252, 3.174, 2.991], [8.256, 11.097, 12.963], [11.81, 11.025, 13.713], [4.228, 9.816, 6.846], [1.426, 14.205, 8.805], [8.144, 12.551, 4.291], [14.463, 10.407, 10.088], [3.95, 9.003, 9.14], [1.354, 5.742, 6.063]], "Ge": [[12.771, 0.428, 4.099], [7.313, 12.989, 6.564], [5.943, 11.177, 0.642], [11.445, 11.687, 6.712], [1.013, 0.912, 2.316], [11.908, 5.05, 12.768], [8.668, 9.384, 8.258], [2.703, 12.192, 14.75], [5.08, 12.134, 7.266], [13.992, 8.524, 6.349], [13.29, 7.944, 14.165], [6.0, 3.081, 13.595], [14.673, 1.949, 6.737], [2.062, 11.052, 6.825], [0.418, 9.344, 14.096], [5.771, 2.768, 9.954], [10.013, 8.868, 4.752], [1.406, 11.738, 9.084], [3.838, 1.778, 13.402], [13.259, 0.573, 9.776], [5.761, 6.381, 0.557], [4.956, 6.344, 4.661], [9.428, 14.657, 4.0], [3.858, 14.461, 14.707], [2.016, 3.826, 4.593], [6.939, 6.481, 9.82]], "Te": [[11.531, 1.65, 13.076], [2.591, 7.615, 4.803], [0.221, 8.224, 8.681], [14.845, 10.718, 5.279], [2.357, 1.897, 6.261], [4.194, 10.267, 13.865], [3.4, 5.877, 14.486], [1.211, 8.513, 1.55], [1.881, 3.148, 14.466], [9.835, 12.68, 14.393], [0.284, 11.942, 13.866], [12.589, 5.278, 7.085], [6.371, 13.625, 14.583], [7.605, 9.112, 5.745], [0.031, 13.84, 3.755], [11.19, 14.836, 2.076], [9.592, 6.264, 10.021], [5.898, 13.765, 3.567], [7.77, 1.771, 3.625], [3.505, 1.731, 10.816], [4.234, 4.152, 3.337], [13.108, 9.811, 2.444], [5.089, 12.824, 9.783], [0.454, 6.003, 11.835], [11.066, 14.865, 6.07], [10.282, 9.627, 12.048], [0.511, 0.081, 11.196], [2.569, 11.699, 2.458], [3.296, 5.152, 8.644], [3.644, 0.681, 2.225], [5.886, 7.886, 2.643], [9.098, 12.097, 8.309], [3.104, 13.267, 5.953], [12.491, 11.911, 9.218], [1.738, 8.484, 11.992], [11.404, 14.282, 11.222], [7.496, 0.786, 9.677], [7.887, 1.34, 13.022], [6.497, 9.172, 9.964], [7.088, 4.149, 0.838], [10.385, 6.741, 3.314], [9.071, 3.421, 7.228], [11.888, 4.418, 0.388], [10.7, 10.982, 3.408], [4.009, 5.793, 11.498], [11.441, 8.842, 7.011], [6.838, 7.889, 13.575], [14.277, 6.218, 0.968], [7.169, 0.729, 6.874], [0.266, 0.717, 14.702]]}}, "structure_relaxed_by_dft": {"cubic_cell_side_angstrom": 14.94, "positions_angstrom": {"As": [[12.54, 2.78, 9.698], [8.057, 9.813, 0.285], [11.515, 8.92, 0.345], [13.462, 2.714, 4.753], [9.589, 3.402, 4.615], [5.292, 3.987, 7.711], [9.592, 5.144, 12.446], [8.275, 5.486, 4.24], [9.497, 2.822, 11.538], [13.352, 3.092, 12.021], [6.322, 6.235, 7.487], [14.466, 3.795, 8.53], [5.122, 11.282, 3.004], [13.056, 7.084, 12.11], [3.283, 11.109, 10.46], [14.006, 6.451, 5.334], [6.445, 4.748, 11.493], [14.286, 14.615, 7.635], [8.641, 6.045, 6.689], [0.212, 3.166, 3.07], [8.42, 11.076, 13.132], [12.01, 10.74, 13.669], [4.203, 9.937, 6.857], [1.589, 14.362, 8.776], [8.2, 12.615, 4.282], [14.535, 10.684, 10.214], [3.98, 9.087, 9.134], [1.372, 5.913, 6.051]], "Ge": [[12.852, 0.412, 4.187], [7.267, 13.175, 6.49], [6.002, 11.206, 0.642], [11.367, 11.87, 6.817], [1.05, 0.909, 2.397], [12.005, 5.008, 12.878], [8.628, 9.567, 8.27], [2.811, 12.174, 14.792], [5.037, 12.272, 7.245], [13.967, 8.66, 6.49], [13.528, 7.838, 14.386], [5.972, 3.368, 13.716], [14.753, 1.986, 6.809], [1.997, 11.128, 6.824], [0.69, 9.138, 14.264], [5.732, 2.899, 9.944], [10.039, 8.934, 4.828], [1.406, 11.89, 9.065], [3.916, 1.829, 13.509], [13.468, 0.493, 9.806], [5.813, 6.514, 0.644], [4.784, 6.552, 4.708], [9.454, 14.742, 3.986], [3.872, 14.498, 14.705], [1.973, 3.95, 4.609], [7.199, 6.512, 9.79]], "Te": [[11.398, 1.601, 12.976], [2.361, 7.793, 4.572], [0.046, 8.444, 8.88], [14.807, 10.805, 5.309], [2.359, 2.056, 6.334], [4.345, 10.289, 13.837], [3.442, 6.109, 14.489], [2.039, 7.891, 1.304], [1.751, 3.033, 14.507], [10.213, 12.576, 14.345], [0.361, 11.726, 14.049], [12.682, 5.308, 7.299], [6.388, 13.659, 14.679], [7.607, 9.184, 5.777], [0.009, 13.855, 3.739], [11.275, 0.162, 2.131], [9.84, 6.187, 10.013], [5.894, 13.783, 3.544], [7.744, 1.766, 3.63], [3.452, 1.927, 10.911], [4.185, 4.29, 3.343], [12.983, 9.537, 2.46], [5.045, 12.925, 9.799], [0.475, 5.942, 11.847], [11.053, 0.036, 6.107], [10.307, 9.397, 12.157], [0.647, 0.013, 11.243], [2.614, 11.592, 2.407], [3.222, 5.233, 8.699], [3.673, 0.63, 2.216], [5.885, 8.044, 2.699], [8.984, 12.274, 8.334], [3.012, 13.382, 5.946], [12.192, 11.686, 9.479], [1.71, 8.413, 11.931], [11.667, 14.083, 11.138], [7.364, 0.821, 9.649], [7.797, 1.502, 13.1], [6.523, 9.224, 9.998], [7.061, 4.261, 1.046], [10.424, 6.801, 3.38], [9.116, 3.495, 7.22], [11.937, 4.543, 0.494], [10.852, 11.03, 3.454], [4.2, 6.074, 11.31], [11.42, 8.911, 7.12], [7.035, 7.913, 13.74], [14.342, 5.967, 1.068], [7.144, 0.848, 6.813], [0.167, 0.775, 14.887]]}}, "run_times": ["melt and quench on a learned NEP in LAMMPS, and an anneal on PET-MAD-S 1.6, 6 runs (96 to 104 atoms): 912 to 1,822 s each on 4 vCPUs (AMD EPYC).", "r²SCAN+rVV10 relaxation in VASP, 6 runs (96 to 104 atoms): 456 to 2,059 s each on 16 vCPUs (AMD EPYC, Intel Xeon).", "r²SCAN response to a field in VASP, 4 runs (96 to 104 atoms): 2,459 to 7,139 s each on 16 vCPUs (AMD EPYC).", "r²SCAN+rVV10 force constants in VASP, 3 runs (96 to 104 atoms): 534 to 995 s each on 16 vCPUs (AMD EPYC).", "r²SCAN+rVV10 elastic constants in VASP, 6 runs (96 to 104 atoms): 917 to 1,441 s each on 16 vCPUs (AMD EPYC, Intel Xeon).", "HSE06 levels in VASP, 4 runs (96 to 104 atoms): 227 to 378 s each on 16 vCPUs (AMD EPYC).", "r²SCAN optical spectrum in VASP, 4 runs (96 to 104 atoms): 601 to 860 s each on 16 vCPUs (AMD EPYC, Intel Xeon)."]}